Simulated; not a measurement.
{"formula": "HgS", "space_group": "P3_221", "property": "point defect", "of": {"defect": "N on S's site"}, "method": {"name": "r²SCAN+rVV10 supercell at one k-point, searched from several starting structures in PBEsol, corrected for its size, and set against HSE06's band edges, with the energies of the states that are stable or nearly so from a larger supercell of 144 atoms", "program": "VASP 6.6.1, with our DFT code for the band edges and the permittivity, and pydefect 0.10.1 for the correction", "known_error": "Twenty-four acceptors' levels were 0.26 eV from measured ones on average, and mostly too deep; formation energies were 0.5 eV off for Schottky and Frenkel pairs, nearly all in halides, and a like calculation of neutral oxygen vacancies was 0.8 eV off; those tests had no larger supercell, with which 21 acceptors' error fell from 0.22 to 0.16 eV."}, "notes": ["Charges from +3 to −1 were calculated, in a supercell of 54 atoms whose images lie 12.0 Å apart. There, at one mean-value k-point, away from Γ, VASP relaxed 29 defect structures with PBEsol, and then, with r²SCAN+rVV10, the best at each charge that the defect held. A relaxation stops, often at its first step in the second functional, once it is predicted to gain under 4 meV more in the first or 8 meV in the second, and that gain is counted. One that runs out of steps may have up to 50 meV left. The size correction (after Kumagai and Oba) uses a static permittivity of 15 to 21 by axis.", "N₂ is taken as no richer than at 1000 K and 1 bar, and all else is at 0 K.", "The remaining notes are on the crystal's structure and ground state.", "The gap in r²SCAN+rVV10 is typically 20 to 30% too narrow, by our tests."], "caution": "Some of these results are doubtful; see the notes after them.", "values": {"host_band_gap_eV": 2.21, "stable_charges": [2, 1, 0, -1], "transition_levels": [{"charges": "+2/+1", "above_valence_band_eV": 0.56, "below_conduction_band_eV": 1.66}, {"charges": "+1/0", "above_valence_band_eV": 0.96, "below_conduction_band_eV": 1.25}, {"charges": "0/-1", "above_valence_band_eV": 0.98, "below_conduction_band_eV": 1.23}], "formation_energy_with_fermi_level_at_valence_band_top_eV": {"+3": 2.63, "+2": 2.56, "+1": 3.11, "0": 4.07, "-1": 5.05}, "formation_energy_with_fermi_level_in_mid_gap_eV": 3.95, "growth_for_these_energies": {"favours_the_defect": "most", "chemical_potentials_from_elements_at_0_K_eV": {"N": -1.03, "S": -0.48}, "in_equilibrium_with": ["elemental Hg", "N₂ gas at 1000 K and 1 bar"]}, "unpaired_electrons": {"+2": 1, "+1": 0, "0": 1, "-1": 0}, "capture_of_a_carrier": {"charge_before": 0, "captures": "electron", "zero_phonon_line_eV": 1.23, "relaxation_energy_eV": 0.61, "mean_phonon_energy_meV": 15, "huang_rhys_factor": 41.7, "classical_barrier_to_nonradiative_capture_eV": 0.15, "emission_peak_if_radiative_eV": 0.61, "emission_width_at_300_K_eV": 0.43}}, "structure": {"cell": {"a": 4.161, "c": 9.534}, "sites": [["Hg", "3a", 0.2768, 0, "2/3"], ["S", "3b", 0.5076, 0, "1/6"]], "relaxed_in": "r²SCAN+rVV10", "starting_structure": "a measured one from the Crystallography Open Database"}, "ground_state": {"method": "r²SCAN+rVV10", "program": "our DFT code", "energy_above_hull_meV_per_atom": 0, "magnetic_order": "none"}, "notes_on_the_results": {"notes": ["Aligned by the mean electrostatic potential, HSE06's valence-band top lies 0.36 eV below r²SCAN+rVV10's, and its conduction-band bottom 0.20 eV above r²SCAN+rVV10's, whose gap is 1.65 eV with the supercell's settings. These values leave out spin–orbit coupling, which narrows the ground state's gap by 0.02 eV. Unless it is said below, a deep level stays put while those edges move, so its depth changes by that edge's shift.", "With r²SCAN+rVV10, VASP also relaxed the states that are stable or nearly so in a larger supercell, of 144 atoms whose images lie 15.7 Å apart, and corrected them likewise. That changed their energies by +0.45 eV at +3, +0.34 eV at +2, +0.22 eV at +1, −0.02 eV at 0 and 0.00 eV at −1. The results include those changes, while the structures, the relaxation that follows a capture and any other state's energy are the first cell's. Counting from the valence-band top, the first cell alone gave (+3/+2) at 0.04 eV; (+2/+1) at 0.67 eV; (+1/−1) at 1.08 eV. A still larger cell might move (+2/+1) by up to as much again, either way.", "At a charge of −1, it has 3 Hg at 2.10 to 2.26 Å, where S had 2 Hg at 2.39 Å, and one Hg atom has moved 0.9 Å towards the defect's site. At a charge of 0, with one unpaired electron and 83% of the atoms' spin on one N, it has 3 Hg at 2.10 to 2.51 Å, where S had 2 Hg at 2.39 Å, and lies 0.5 Å off the site. At a charge of +1, it has 1 S at 1.69 Å and 2 Hg at 2.18 Å, where S had 2 Hg at 2.39 Å, and lies 0.5 Å off the site, and one S atom has moved 2.8 Å towards the defect's site. At a charge of +2, with one unpaired electron and 85% of the atoms' spin on one N and one S, it has 1 S at 1.62 Å and 2 Hg at 2.21 Å, where S had 2 Hg at 2.39 Å, and lies 0.3 Å off the site, and one S atom has moved 2.8 Å towards the defect's site.", "At a charge of 0 the defect can capture an electron from the conduction-band bottom, which frees 1.23 eV. The atoms then move, by 12.5 amu^½ Å in mass-weighted distance, and give 0.61 eV to phonons, so the emission peaks at 0.61 eV. Of that relaxation, 0.14 eV is the correction for the cell's size, mostly for the ions' polarisation beyond it. The motion and its forces are only those within the cell. By the forces that set off that motion, the phonons' mean energy is 15 meV, and so the Huang–Rhys factor is 42. That makes the band 0.22 eV wide at half its height in the cold, and 0.43 eV at 300 K. The two states' parabolas cross 0.15 eV up, which is the classical barrier to capture without light. Any error in HSE06's gap passes into these energies. Stiff modes rule the phonons' mean energy, so the Huang–Rhys factor is a lower bound. In our tests in GaN, this method's emission peaks were 0.15 to 0.9 eV too low.", "At a charge of +3 at least one starting structure didn't settle, or rearranged the whole cell, and is left out.", "The charge 0 is stable by only 0.01 eV, which is within this method's error, so it may not be stable at all. Only the nearest neighbours are listed, so longer bonds may be left out."]}, "run_times": {"this_property": ["Our DFT code, r²SCAN single point, 2 runs (6 atoms): 6 s (72 k-points) and 11 s (300 k-points) on 4 vCPUs (AMD EPYC).", "Our DFT code, r²SCAN single point with band energies, 4 runs (6 atoms): from 6 s (72 k-points, bands at 12 k-points) to 11 s (72 k-points, bands at 69 k-points) on 4 vCPUs (AMD EPYC), summing to 30 s.", "Our DFT code, HSE06 single point with band energies (6 atoms, 72 k-points, bands at 2 k-points): 20 s on 16 vCPUs (AMD EPYC).", "Our DFT code, r²SCAN DFPT Γ-point phonons, permittivity and Born charges with their ground state (6 atoms, 144 k-points, further k-points of its own for the field's response): 19 s on 16 vCPUs (AMD EPYC).", "pydefect, finite-size charge corrections, 35 runs: 2 to 4 s each on 4 vCPUs, summing to 89 s.", "Its runs, timed or not, include those on the perfect crystal, and any on an element, but not those behind its hull of competing phases."]}}